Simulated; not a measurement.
{"formula": "BaWO4", "space_group": "I4_1/a", "property": "the elastic constants, and the bulk, shear and Young's moduli", "method": {"name": "small strains, starting from the crystal as relaxed in revTPSS", "program": "VASP 6.6.1", "run_in": "revTPSS", "as_run": ["VASP strained the relaxed crystal, in revTPSS."], "in_general": "The cell is strained slightly along each independent direction, its atoms are relaxed, and the elastic constants are read from the stresses, in the ground state's own method and magnetic order. The moduli are Hill's means for a dense polycrystal at 0 K. They say how a perfect crystal gives at first, and nothing of when it yields or breaks. Our DFT code, VASP or ABINIT gives the forces and stresses, and our own scripts fit the constants to them. Outside our DFT code they also relax the atoms, and they correct VASP's stress for its cutoff."}, "notes": ["VASP strained the relaxed crystal, in revTPSS."], "structure": {"origin_choice": 2, "cell": {"a": 5.655, "c": 12.69}, "sites": [["Ba", "4a", 0, 0.25, 0.125], ["W", "4b", 0, 0.25, 0.625], ["O", "16f", 0.1262, 0.0191, 0.704]], "relaxed_in": "revTPSS", "starting_structure": "a calculated one from the Materials Project"}, "values": {"bulk_modulus_in_GPa": 58, "shear_modulus_in_GPa": 24, "Young's_modulus_in_GPa": 63}, "notes_on_the_results": {"notes": ["Elastic constants in GPa (atoms relaxed under strains of about 1%, x along a and y in the plane of a and b): C₁₁ = 91.7, C₁₂ = 53.4, C₁₃ = 40.4, C₃₃ = 77.8, C₄₄ = 25.7, C₆₆ = 33.2, C₁₆ = −10.5.", "A polycrystal, by Hill's mean: bulk modulus 58.3 GPa, shear modulus 24.0 GPa, Young's modulus 63.3 GPa, Poisson's ratio 0.32."]}, "run_times": {"this_calculation": ["The learned potential PET-OMat, finite-difference Hessian to precondition DFT's relaxation, 5 runs (12 atoms): 8 to 14 s each on 4 vCPUs (AMD EPYC), summing to 60 s.", "VASP, revTPSS relaxation in a fixed cell for the elastic constants, 5 runs (12 atoms, 5×5×5 k-mesh): from 2.0 min (2 steps) to 10 min (6 steps) on 16 vCPUs, summing to 31 min.", "Together these used 8.4 vCPU-hours."]}}